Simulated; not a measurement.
{"formula": "U2RuPt3Si4", "space_group": "P-4m2", "property": "orbital make-up of the electronic states", "method": {"name": "r²SCAN, with Löwdin's projections of the states", "program": "our DFT code", "known_error": "In our tests on 61 crystals, our DFT code and VASP agreed within 0.05 eV on a centre and 1 point on a share nine times in ten, but another choice of orbitals often changes a share by 10 to 60% of itself, and typically moves a centre by 0.1 eV, or by 0.3 for an early metal's d and 0.7 for a metal's p."}, "notes": ["Our DFT code projects the states on free atoms' orbitals, made orthogonal by Löwdin's method, and our own script averages over energy, so counts and shares are approximate.", "A shell's centre is the mean energy of the middle 80% of its filled states, over all its element's atoms, and its marks are the means around their 10% and 90% points. Its count includes its share of the bonds, so a formally empty shell has one too.", "Energies are from the Fermi level, and states are counted down to −12 eV, or −17 for U 6d and Si 3p. A shell may have gaps between its marks, so its centre is a mean and needn't be a level. Weight in a distant band can pull a mark far out, and the centre too.", "In reality the 5f states of U are much changed by spin–orbit coupling and by correlation, which are left out, so their figures are only a rough guide.", "Densities of states are of both spins, and are converged to about 5%, except beside narrow peaks and in dips. Those at the Fermi level are averaged over about 0.1 eV, so beside a steep edge they take in its tail.", "The rest of the states lies in shells that aren't named, such as most elements' outer s, or in no orbital, as between the atoms. Most metals' empty p shells aren't projected on, so their neighbours' counts and shares take in part of that weight.", "The d shell of U is wide enough to take in part of the neighbours' states, so its weight in the filled states and at the Fermi level can be too high.", "These states are calculated without spin–orbit coupling, which would split Pt 5d.", "The remaining notes are on the crystal's structure and ground state.", "A partly filled 5f shell has several states in r²SCAN, and a calculation can end in one that is up to 0.1 eV per atom above the lowest, with another gap and another ranking of the magnetic orders. In our tests, r²SCAN's volumes for metals with moments on uranium ran from 4% too small to 7% too large.", "DFT can miss strong correlation in the 5f bands of uranium, so the real states at the Fermi level may be quite different.", "r²SCAN can give a metal moments that are too large, or that the real one lacks, and can choose the wrong order."], "caution": "The crystal's structure or ground state is in some doubt; see the notes after the results.", "values": {"filled_shells": {"U 6d": {"electrons_per_atom": 2.7, "centre_eV": -3.34, "lower_mark_eV": -8.8, "upper_mark_eV": -0.5}, "U 5f": {"electrons_per_atom": 2.9, "centre_eV": -0.68, "lower_mark_eV": -2.6, "upper_mark_eV": -0.2}, "Ru 4d": {"electrons_per_atom": 7.4, "centre_eV": -2.76, "lower_mark_eV": -5.5, "upper_mark_eV": -1.2}, "Pt 5d": {"electrons_per_atom": 8.8, "centre_eV": -4.85, "lower_mark_eV": -6.9, "upper_mark_eV": -2.6}, "Si 3p": {"electrons_per_atom": 2.7, "centre_eV": -4.19, "lower_mark_eV": -7.4, "upper_mark_eV": -1.0}}, "states_at_the_fermi_level_per_eV_per_atom": 0.32, "mean_states_per_eV_per_atom_in_ranges_from_the_fermi_level": {"−1.5 to 0 eV": 0.77, "−0.3 to 0 eV": 0.56, "0 to 0.3 eV": 0.4, "0 to 1.5 eV": 0.86}, "shares_at_the_fermi_level_percent": {"U 5f": 49, "U 6d": 18, "Si 3p": 13, "Pt 5d": 7, "Ru 4d": 7, "the rest": 6}, "states_at_the_fermi_level_per_eV_per_atom_of_its_element": {"U 6d": 0.28, "U 5f": 0.78, "Ru 4d": 0.23, "Pt 5d": 0.078, "Si 3p": 0.099}}, "structure": {"cell": {"a": 4.181, "c": 9.815}, "sites": [["U", "2g", 0, 0.5, 0.2508], ["Ru", "1a", 0, 0, 0], ["Pt", "1b", 0.5, 0.5, 0], ["Pt", "2g", 0, 0.5, 0.6227], ["Si", "1c", 0.5, 0.5, 0.5], ["Si", "1d", 0, 0, 0.5], ["Si", "2g", 0, 0.5, 0.8676]], "relaxed_in": "r²SCAN", "starting_structure": "a calculated one from the Alexandria database"}, "ground_state": {"method": "r²SCAN", "program": "our DFT code", "energy_above_hull_meV_per_atom": 0, "magnetic_order": "antiferromagnetic"}, "notes_on_the_results": {"notes": ["Within 1.5 eV of the Fermi level the density of states, per eV and atom and averaged over about 0.1 eV, is highest (1.74) at +1.15 eV. Within 1.5 eV of the Fermi level it is lowest (0.28) at +0.05 eV.", "The remaining notes are on the crystal's structure and ground state.", "The ground state's moments on uranium are the spins alone, without the orbital moments that spin–orbit coupling brings. The real moments on uranium, and their order, may be quite different, and in many such metals they vanish."]}, "run_times": {"this_property": ["Our DFT code, r²SCAN single point with density of states (20 atoms, 144 k-points, 847-point k-mesh for the density of states, spin-polarised): 3.3 min on 16 vCPUs (AMD EPYC)."]}}